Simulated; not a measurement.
{"formula": "Sm(NO3)3·6H2O", "space_group": "P-1", "property": "band gap under pressure", "method": {"name": "r²SCAN+rVV10, from cells of slightly less and more volume with the shape and atoms relaxed, at 0 K", "program": "our DFT code", "known_error": "In our tests of r²SCAN on nine mostly stiff crystals without moments, the gap's dE/d ln V was on average 1.0 eV from the measured one and its dE/dP 7 meV per GPa, though a soft crystal's error per GPa can be many times that; none of those tests used our PAW files with 4f in the core."}, "notes": ["Its molecules, chains or layers are only weakly bound to one another, so the modulus, and any slope per GPa, is rough.", "With 4f held in the core, the band edges are those of the other electrons, and the real crystal may have a 4f level between them.", "The remaining notes are on the crystal's structure and ground state.", "Sm is calculated as trivalent, with its 4f electrons held in the core, so their moment and levels are left out. Its PAW file is pslibrary's, regenerated with an added f projector that was set by agreement with VASP.", "Sm's empty 4f level may really lie below the conduction band, and narrow the gap.", "The gap in r²SCAN+rVV10 is usually too narrow, unless a real 4f level lies inside it."], "caution": "Some of these results are doubtful; see the notes after them.", "structure": {"cell": {"a": 6.563, "b": 9.065, "c": 11.473, "alpha": 108.31, "beta": 92.1, "gamma": 113.12}, "sites": [["N", "2i", 0.0515, 0.2292, 0.3139], ["N", "2i", 0.256, 0.3308, 0.6764], ["N", "2i", 0.2669, 0.3383, 1.0057], ["H", "2i", 0.1731, 0.6307, 0.8033], ["H", "2i", 0.2307, 0.0344, 0.0089], ["H", "2i", 0.2442, 0.024, 0.5127], ["H", "2i", 0.1902, 0.5955, 0.4708], ["H", "2i", 0.2396, 0.6099, 0.1158], ["H", "2i", 0.2534, 0.8604, 0.9758], ["H", "2i", 0.2702, 0.8514, 0.4531], ["H", "2i", 0.394, 0.6684, 0.8851], ["H", "2i", 0.4537, 0.7597, 0.2105], ["H", "2i", 0.4275, 0.6603, 0.4387], ["H", "2i", 0.4428, 0.8187, 0.6334], ["H", "2i", 0.4451, 0.8375, 0.7763], ["Sm", "2i", 0.1014, 0.9048, 0.2261], ["O", "2i", 0.0215, 0.3609, 0.3483], ["O", "2i", 0.0528, 0.1557, 0.2003], ["O", "2i", 0.0792, 0.1596, 0.3891], ["O", "2i", 0.1071, 0.3662, 0.7275], ["O", "2i", 0.1205, 0.3862, 0.9821], ["O", "2i", 0.2299, 0.9491, 0.043], ["O", "2i", 0.2611, 0.1899, 0.6738], ["O", "2i", 0.2533, 0.1957, 0.9318], ["O", "2i", 0.2444, 0.9423, 0.4342], ["O", "2i", 0.2987, 0.7267, 0.1761], ["O", "2i", 0.3034, 0.7229, 0.8635], ["O", "2i", 0.3239, 0.6999, 0.4839], ["O", "2i", 0.3901, 0.4258, 0.6315], ["O", "2i", 0.4209, 0.427, 0.0972], ["O", "2i", 0.4851, 0.1026, 0.2801]], "relaxed_in": "r²SCAN+rVV10", "starting_structure": "a calculated one from the Materials Project"}, "values": {"gap_slope_with_pressure_meV_per_GPa": 4.2, "gap_slope_with_log_volume_eV": -0.08, "least_direct_gap_slope_with_log_volume_eV": -0.08, "hydrostatic_bulk_modulus_GPa": 19.9}, "ground_state": {"method": "r²SCAN+rVV10", "program": "our DFT code", "energy_above_hull_meV_per_atom": 0, "band_gap_eV": 3.9, "magnetic_order_without_4f_moments": "none"}, "notes_on_the_results": {"notes": ["With 2% less and more volume (steps of 0.02 in ln V), and the shape and atoms relaxed, the pressure changes by +0.42 and −0.38 GPa, which is a bulk modulus of 19.9 GPa. Each 1% of volume changes a by 0.35%, b by 0.35% and c by 0.36%, and the angles too.", "The r²SCAN+rVV10 gap changes by +3 meV when squeezed and by −1 meV when stretched, so dE/d ln V is −0.08 eV and dE/dP is 4.2 meV per GPa. The two sides differ, so that slope is rough.", "The gap stays direct, so the least direct gap has nearly the same slope.", "A slope of under 1 eV in the volume is within the method's error, so even its sign is unsure.", "The remaining notes are on the crystal's structure and ground state.", "Learned potentials relaxed some other structures of this formula and put them higher, and DFT didn't calculate them, so one may still be lower."]}, "run_times": {"this_property": ["Our DFT code, r²SCAN+rVV10 relaxation in a fixed cell, 11 runs (62 atoms, 72 k-points): from 39 s (5 steps) to 3.3 min (8 steps) on 16 vCPUs, summing to 19 min.", "Our DFT code, r²SCAN+rVV10 single point with band energies, 3 runs (62 atoms, 18 k-points, bands at 40 k-points): 13 to 28 s each on 16 vCPUs, summing to 61 s.", "Together these used 5.3 vCPU-hours."]}}